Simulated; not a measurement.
{"formula": "Ta3N5", "space_group": "Cmcm", "property": "the optical frequencies, with the atoms that move in each", "method": {"name": "lattice dynamics at Γ, starting from the crystal as relaxed in PBE+D3", "program": "our DFT code", "run_in": "PBE+D3", "as_run": ["Our DFT code calculated the vibrations at Γ by perturbation theory in PBE+D3, for the relaxed crystal."], "in_general": "The harmonic frequencies at the zone centre of the primitive cell are calculated in the ground state's own method and magnetic order, for a metal or an insulator. They leave out the longitudinal shift, anharmonicity and the rest of the zone, so they can't show that a crystal is stable. Against 15 or more crystals' measurements, r²SCAN's and HSE06's highest frequency was typically 2 or 3% off, more if soft. Our DFT code gives the force constants, or VASP the forces on displaced atoms, from which our own scripts take them. The scripts impose the crystal's symmetry and the acoustic sum rule, and find the modes."}, "notes": ["Our DFT code calculated the vibrations at Γ by perturbation theory in PBE+D3, for the relaxed crystal."], "values": {"lowest_optical_vibration_at_Γ_in_cm⁻¹": 84, "highest_vibration_at_Γ_without_the_longitudinal_shift_in_cm⁻¹": 885}, "structure": {"cell": {"a": 3.885, "b": 10.25, "c": 10.277}, "sites": [["Ta", "4c", 0, 0.1981, 0.25], ["Ta", "8f", 0, 0.1334, 0.5596], ["N", "4c", 0, 0.7637, 0.25], ["N", "8f", 0, 0.0469, 0.1199], ["N", "8f", 0, 0.3091, 0.0735]], "relaxed_in": "PBE+D3", "starting_structure": "a measured one from the Crystallography Open Database"}, "notes_on_the_results": {"notes": ["Optical vibrations at Γ in cm⁻¹, each with the element that has the largest share of its kinetic energy: 84 (93% Ta), 86 (95% Ta), 89 (93% Ta), 96 (99% Ta), 104 (97% Ta), 117 (99% Ta), 118 (99% Ta), 123 (97% Ta), 137 (99% Ta), 154 (94% Ta), 167 (91% Ta), 173 (100% N), 182 (97% Ta), 197 (95% Ta), 229 (98% Ta), 237 (96% N), 266 (97% Ta), 267 (87% N), 268 (95% N), 290 (94% N), 315 (91% N), 323 (94% N), 389 (96% N), 395 (96% N), 463 (96% N), 468 (94% N), 490 (98% N), 503 (98% N), 508 (97% N), 511 (100% N), 538 (97% N), 542 (97% N), 543 (97% N), 575 (99% N), 588 (98% N), 594 (99% N), 601 (100% N), 676 (97% N), 685 (99% N), 695 (99% N), 732 (99% N), 771 (99% N), 841 (98% N), 852 (99% N), 885 (100% N). In a polar crystal these are the transverse frequencies.", "Each element's frequency in cm⁻¹, if one of its atoms moved in every primitive cell, all in step, with the other atoms held, as a root mean square over sites and directions: Ta 170 and N 551. That leaves out the forces between an atom and its own copies, the nearest 3.9 Å away, so an atom that moved alone could be far faster. The root mean square of all the frequencies at Γ, with the three acoustic ones as zero, is 448 cm⁻¹."]}, "run_times": {"this_calculation": ["Our DFT code, PBE+D3 DFPT Γ-point phonons with their ground state (16 atoms, 108 k-points): 3.0 min on 16 vCPUs (Intel Xeon)."]}}